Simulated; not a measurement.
{"formula": "YAl3", "space_group": "P6_3/mmc", "property": "relaxed structure and ground state", "method": {"name": "r²SCAN+D3", "program": "dft", "in_general": "The crystal is relaxed with density functional theory in a plane-wave PAW code, using r²SCAN+D3, with spin. That is r²SCAN, a meta-GGA functional, with the D3(BJ) correction for dispersion forces. DFT starts from a learned potential's guess (PET-MAD or PET-OMat) where that lies near the starting structure, and from the starting structure too where the guess goes far. A few collinear magnetic orders are tried wherever a moment survives, and the relaxation keeps the starting symmetry unless such an order lowers it. All this is at 0 K, for perfectly ordered crystals, without zero-point energy, spin–orbit coupling or a Hubbard U. D3 adds an attraction between pairs of atoms, whose strength goes by their elements and their numbers of neighbours. It is used with Becke–Johnson damping and without its three-body term. D4 has one, but its pair terms differ too, since they depend on charges and have other fitted numbers. In the binding between layers, chains or molecules, that difference outweighed the triples in about half of 38 crystals that we compared. For some elements the pairs' strength can change abruptly with the number of neighbours, which put steps of up to 75 meV per atom in the energies of their measured crystals as we scaled the cells. Such steps turned up with Cr, Mn, Fe, Co, Ni, Ge, Mo, Tc, Ru, Pd, In, Sn, W, Re, Tl and Pb, though seldom with some of them."}, "values": {"volume_Å3_per_atom": 19.26, "density_g_per_cm3": 3.66, "formation_energy_eV_per_atom": -0.469, "band_gap_eV": 0.0, "magnetic_order": "none"}, "structure": {"cell": {"a": 6.239, "c": 4.571}, "sites": [["Y", "2c", "1/3", "2/3", 0.25], ["Al", "6h", 0.8546, 0.7092, 0.25]], "relaxed_in": "r²SCAN+D3", "starting_structure": "a calculated one from the Materials Project", "before_relaxation": {"space_group": "P6_3/mmc", "cell": {"a": 6.266, "c": 4.595}, "sites": [["Y", "2c", "1/3", "2/3", 0.25], ["Al", "6h", 0.8548, 0.7096, 0.25]]}}, "notes_on_the_results": {"notes": ["Relaxed YAl₃: space group P6_3/mmc, 8 atoms in the primitive cell, 19.26 Å³ per atom, 3.66 g/cm³", "Neighbours: Y has 12 Al (6 at 3.06 and 6 at 3.13 Å) [anticuboctahedron]. Al has 6 Al (2 at 2.72 and 4 at 2.77 Å) and 4 Y (2 at 3.06 and 2 at 3.13 Å).", "Formation energy: −0.469 eV per atom, from hcp Y (space group P6_3/mmc, ferromagnetic in r²SCAN+D3, unlike the real metal; the moments lower it by about 40 meV per atom) and fcc Al (space group Fm-3m).", "Magnetism: no moments survive from a start with parallel spins.", "Band gap (r²SCAN+D3): none, so it is a metal. The density of states at the Fermi level, averaged over about 0.1 eV, is 0.34 per eV per atom."]}, "run_times": {"this_calculation": ["r²SCAN+D3 single point, 4 runs (8 atoms): from 5 s (704 k-points) to 8 s (288 k-points, spin-polarised, light settings) on 4 vCPUs (AMD EPYC), summing to 25 s.", "r²SCAN+D3 relaxation (8 atoms, 288 k-points, 6 steps): 7 s on 4 vCPUs (AMD EPYC).", "r²SCAN+D3 relaxation (8 atoms, 704 k-points, 4 steps): 5 s on 16 vCPUs (Intel Xeon).", "r²SCAN+D3 single point with band energies (8 atoms, 441 k-points, bands at 152 k-points): 7 s on 4 vCPUs (AMD EPYC).", "s-dftd3, D3 dispersion energies at several volumes (8 atoms): 1 s on 4 vCPUs (Intel Xeon).", "Together these used 4.0 vCPU-minutes."]}}